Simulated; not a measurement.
{"formula": "K2CaCeSe4", "space_group": "P2/m", "property": "band gap", "method": {"name": "HSE06, without phonons or spin–orbit coupling, but for the values that name the coupling", "program": "dft", "known_error": "In our three tests on gaps that end in an empty f level, HSE06 without spin–orbit coupling lay 0 to 1.1 eV above the measured optical gap."}, "notes": ["The change that spin–orbit coupling makes to the gap is from HSE06 made self-consistent with it.", "Coordinates of k are in the reciprocal axes of the conventional cell.", "The remaining notes are on the crystal's structure and ground state.", "r²SCAN leaves the 4f electron of trivalent Ce at the Fermi level, which can make an insulator a metal. A partly filled 4f shell has several states in r²SCAN, and a calculation can end in one that is up to 0.1 eV per atom above the lowest."], "caution": "The crystal's structure or ground state is in some doubt; see the notes after the results.", "structure": {"cell": {"a": 7.332, "b": 4.297, "c": 7.902, "beta": 108.08}, "sites": [["K", "1a", 0, 0, 0], ["K", "1e", 0.5, 0.5, 0], ["Ca", "1f", 0, 0.5, 0.5], ["Ce", "1g", 0.5, 0, 0.5], ["Se", "2m", 0.249, 0, 0.7081], ["Se", "2n", 0.2724, 0.5, 0.2915]], "relaxed_in": "r²SCAN+rVV10", "starting_structure": "a calculated one from the Alexandria database"}, "values": {"band_gap_eV": 1.78, "gap_type": "indirect", "valence_top_at": "zone-boundary point k = (0.5, 0, −0.5)", "conduction_bottom_at": "zone-boundary point k = (0.5, 0.5, 0)", "least_direct_gap_eV": 2.01, "least_direct_gap_at": "zone-boundary point k = (0.5, 0, −0.5)", "band_gap_with_spin_orbit_eV": 1.65, "valence_top_with_spin_orbit_at": "Γ", "least_direct_gap_with_spin_orbit_eV": 1.84}, "ground_state": {"method": "r²SCAN+rVV10", "program": "dft", "energy_above_hull_meV_per_atom": 6, "band_gap_eV": 0.99, "magnetic_order": "none"}, "notes_on_the_results": {"notes": ["The remaining notes are on the crystal's structure and ground state.", "Its Ce comes out tetravalent, with no moment, which is doubtful in a compound without N, O, F or Cl: in our tests Ce was trivalent in all 30 such compounds that had a gap and a measured structure, though most of their formulas ask for that. So the real crystal, if it exists, may have moments on Ce, and then a narrower gap or none, whatever the method's usual error."]}, "run_times": {"this_property": ["HSE06 single point with band energies, 2 runs (8 atoms, bands at 5 k-points): 66 s (24 k-points) and 1.8 min (72 k-points) on 16 vCPUs.", "r²SCAN+SOC single point with band energies (8 atoms, 54 k-points, with a search for the band edges over many further k-points): 7 s on 16 vCPUs (AMD EPYC).", "HSE06+SOC single point with band energies (8 atoms, 24 k-points, bands at 3 k-points): 5.1 min on 16 vCPUs (Intel Xeon).", "r²SCAN single point, 2 runs (8 atoms): 5 s (36 k-points) and 11 s (168 k-points) on 4 vCPUs (AMD EPYC).", "r²SCAN single point with band energies (8 atoms, 100 k-points, bands at 145 k-points): 6 s on 16 vCPUs (AMD EPYC).", "r²SCAN single point with band energies (8 atoms, 100 k-points, bands at 25 k-points): 11 s on 4 vCPUs (AMD EPYC).", "Together these used 2.2 vCPU-hours."]}}